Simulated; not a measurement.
{"formula": "BaBiO2(NO3)", "space_group": "Cm", "property": "infrared spectrum", "method": {"name": "r²SCAN, from the harmonic vibrations at Γ and the Born charges", "program": "dft", "known_error": "In our tests of r²SCAN on 200 measured infrared and Raman lines of 41 crystals, half of the frequencies were within 1.6% and nine in ten within 7%, soft ones worst, but no intensity was compared with a measurement."}, "notes": ["By symmetry, the optical modes are 24A′ + 21A″, seen in both Raman and infrared spectra.", "Only a few kinds of bond are examined in naming a mode's motion, so it may also stretch others.", "The lines are at their harmonic, transverse frequencies. Stability away from Γ wasn't calculated. Intensities are areas, averaged over directions and for a mole of the formula as it's written. A relative one has the largest as 100. Brackets give the direction of the field that is absorbed. Only the main shares of the kinetic energy are given.", "r²SCAN can greatly overstate the polar distortion of a salt of Pb or Bi, and the frequencies and the static permittivity may then be well off.", "The values leave out spin–orbit coupling."], "caution": "Some of these results are doubtful; see the notes after them.", "structure": {"cell": {"a": 5.741, "b": 15.435, "c": 6.007, "beta": 89.42}, "sites": [["Ba", "4b", 0, 0.1521, 0], ["Bi", "4b", 0.0066, 0.3138, 0.4985], ["N", "2a", 0.0237, 0, 0.5332], ["N", "2a", 0.5406, 0, 0.0296], ["O", "2a", -0.0719, 0, 0.7236], ["O", "2a", 0.7212, 0, 0.1454], ["O", "4b", 0.071, 0.0705, 0.4418], ["O", "4b", 0.2577, 0.2503, 0.7216], ["O", "4b", 0.2558, 0.2486, 0.2758], ["O", "4b", 0.4527, 0.0707, -0.0281]], "relaxed_in": "r²SCAN", "starting_structure": "a calculated one from the Materials Project"}, "values": {"infrared_active_lines": 45, "strongest_line_cm-1": 1419, "its_intensity_km_per_mol": 1357, "total_intensity_km_per_mol": 5132, "highest_polar_longitudinal_frequency_cm-1": 1478, "lines": [{"frequency_cm-1": 15, "symmetry": "A″ (∥ b)", "relative_intensity": 0, "raman_active": true, "kinetic_energy": "O 91%", "motion": "turns NO₃ groups"}, {"frequency_cm-1": 33, "symmetry": "A″ (∥ b)", "relative_intensity": 0, "raman_active": true, "kinetic_energy": "O 90%", "motion": "turns NO₃ groups"}, {"frequency_cm-1": 68, "symmetry": "A′ (⊥ b)", "relative_intensity": 2, "raman_active": true, "kinetic_energy": "O 64%, N 16%", "motion": "shifts NO₃ groups"}, {"frequency_cm-1": 70, "symmetry": "A′ (⊥ b)", "relative_intensity": 1, "raman_active": true, "kinetic_energy": "O 47%, Bi 31%"}, {"frequency_cm-1": 77, "symmetry": "A″ (∥ b)", "relative_intensity": 0, "raman_active": true, "kinetic_energy": "Bi 64%, Ba 22%"}, {"frequency_cm-1": 91, "symmetry": "A″ (∥ b)", "relative_intensity": 0, "raman_active": true, "kinetic_energy": "Ba 58%, Bi 30%"}, {"frequency_cm-1": 91, "symmetry": "A′ (⊥ b)", "relative_intensity": 2, "raman_active": true, "kinetic_energy": "Ba 43%, O 40%"}, {"frequency_cm-1": 96, "symmetry": "A″ (∥ b)", "relative_intensity": 0, "raman_active": true, "kinetic_energy": "Ba 46%, Bi 39%"}, {"frequency_cm-1": 97, "symmetry": "A″ (∥ b)", "relative_intensity": 0, "raman_active": true, "kinetic_energy": "Ba 80%, Bi 16%"}, {"frequency_cm-1": 106, "symmetry": "A′ (⊥ b)", "relative_intensity": 0, "raman_active": true, "kinetic_energy": "O 72%"}, {"frequency_cm-1": 114, "symmetry": "A″ (∥ b)", "relative_intensity": 1, "raman_active": true, "kinetic_energy": "O 75%, Ba 18%", "motion": "turns NO₃ groups"}, {"frequency_cm-1": 122, "symmetry": "A′ (⊥ b)", "relative_intensity": 0, "raman_active": true, "kinetic_energy": "Ba 66%, Bi 23%"}, {"frequency_cm-1": 128, "symmetry": "A′ (⊥ b)", "relative_intensity": 2, "raman_active": true, "kinetic_energy": "O 70%"}, {"frequency_cm-1": 134, "symmetry": "A′ (⊥ b)", "relative_intensity": 7, "raman_active": true, "kinetic_energy": "Ba 56%, Bi 21%, O 19%"}, {"frequency_cm-1": 138, "symmetry": "A″ (∥ b)", "relative_intensity": 0, "raman_active": true, "kinetic_energy": "O 93%", "motion": "turns NO₃ groups"}, {"frequency_cm-1": 140, "symmetry": "A′ (⊥ b)", "relative_intensity": 0, "raman_active": true, "kinetic_energy": "O 87%", "motion": "turns NO₃ groups"}, {"frequency_cm-1": 148, "symmetry": "A″ (∥ b)", "relative_intensity": 4, "raman_active": true, "kinetic_energy": "O 74%"}, {"frequency_cm-1": 154, "symmetry": "A″ (∥ b)", "relative_intensity": 1, "raman_active": true, "kinetic_energy": "O 89%", "motion": "turns NO₃ groups"}, {"frequency_cm-1": 158, "symmetry": "A′ (⊥ b)", "relative_intensity": 0, "raman_active": true, "kinetic_energy": "Bi 59%, O 22%, Ba 17%"}, {"frequency_cm-1": 169, "symmetry": "A′ (⊥ b)", "relative_intensity": 0, "raman_active": true, "kinetic_energy": "O 72%"}, {"frequency_cm-1": 173, "symmetry": "A″ (∥ b)", "relative_intensity": 0, "raman_active": true, "kinetic_energy": "Bi 86%"}, {"frequency_cm-1": 185, "symmetry": "A′ (⊥ b)", "relative_intensity": 0, "raman_active": true, "kinetic_energy": "O 98%"}, {"frequency_cm-1": 228, "symmetry": "A′ (⊥ b)", "relative_intensity": 0, "raman_active": true, "kinetic_energy": "O 95%"}, {"frequency_cm-1": 248, "symmetry": "A″ (∥ b)", "relative_intensity": 0, "raman_active": true, "kinetic_energy": "O 94%"}, {"frequency_cm-1": 290, "symmetry": "A′ (⊥ b)", "relative_intensity": 96, "raman_active": true, "kinetic_energy": "O 92%", "motion": "stretches Bi–O"}, {"frequency_cm-1": 325, "symmetry": "A″ (∥ b)", "relative_intensity": 0, "raman_active": true, "kinetic_energy": "O 100%", "motion": "stretches Bi–O"}, {"frequency_cm-1": 370, "symmetry": "A′ (⊥ b)", "relative_intensity": 48, "raman_active": true, "kinetic_energy": "O 87%", "motion": "stretches Bi–O"}, {"frequency_cm-1": 390, "symmetry": "A″ (∥ b)", "relative_intensity": 16, "raman_active": true, "kinetic_energy": "O 95%"}, {"frequency_cm-1": 401, "symmetry": "A′ (⊥ b)", "relative_intensity": 0, "raman_active": true, "kinetic_energy": "O 100%", "motion": "stretches Bi–O"}, {"frequency_cm-1": 425, "symmetry": "A″ (∥ b)", "relative_intensity": 0, "raman_active": true, "kinetic_energy": "O 99%", "motion": "stretches Bi–O"}, {"frequency_cm-1": 471, "symmetry": "A″ (∥ b)", "relative_intensity": 0, "raman_active": true, "kinetic_energy": "O 99%", "motion": "stretches Bi–O"}, {"frequency_cm-1": 536, "symmetry": "A′ (⊥ b)", "relative_intensity": 0, "raman_active": true, "kinetic_energy": "O 99%", "motion": "stretches Bi–O"}, {"frequency_cm-1": 558, "symmetry": "A″ (∥ b)", "relative_intensity": 12, "raman_active": true, "kinetic_energy": "O 96%", "motion": "stretches Bi–O"}, {"frequency_cm-1": 707, "symmetry": "A′ (⊥ b)", "relative_intensity": 0, "raman_active": true, "kinetic_energy": "O 93%", "motion": "bends NO₃ groups"}, {"frequency_cm-1": 715, "symmetry": "A′ (⊥ b)", "relative_intensity": 0, "raman_active": true, "kinetic_energy": "O 93%", "motion": "bends NO₃ groups"}, {"frequency_cm-1": 732, "symmetry": "A″ (∥ b)", "relative_intensity": 0, "raman_active": true, "kinetic_energy": "O 93%", "motion": "bends NO₃ groups"}, {"frequency_cm-1": 733, "symmetry": "A″ (∥ b)", "relative_intensity": 0, "raman_active": true, "kinetic_energy": "O 93%", "motion": "bends NO₃ groups"}, {"frequency_cm-1": 822, "symmetry": "A′ (⊥ b)", "relative_intensity": 0, "raman_active": true, "kinetic_energy": "N 77%, O 23%", "motion": "bends NO₃ groups"}, {"frequency_cm-1": 825, "symmetry": "A′ (⊥ b)", "relative_intensity": 0, "raman_active": true, "kinetic_energy": "N 77%, O 23%", "motion": "bends NO₃ groups"}, {"frequency_cm-1": 1081, "symmetry": "A′ (⊥ b)", "relative_intensity": 0, "raman_active": true, "kinetic_energy": "O 100%", "motion": "stretches N–O symmetrically"}, {"frequency_cm-1": 1083, "symmetry": "A′ (⊥ b)", "relative_intensity": 0, "raman_active": true, "kinetic_energy": "O 100%", "motion": "stretches N–O symmetrically"}, {"frequency_cm-1": 1363, "symmetry": "A′ (⊥ b)", "relative_intensity": 39, "raman_active": true, "kinetic_energy": "N 71%, O 29%", "motion": "stretches N–O antisymmetrically"}, {"frequency_cm-1": 1384, "symmetry": "A′ (⊥ b)", "relative_intensity": 31, "raman_active": true, "kinetic_energy": "N 71%, O 29%", "motion": "stretches N–O antisymmetrically"}, {"frequency_cm-1": 1386, "symmetry": "A″ (∥ b)", "relative_intensity": 10, "raman_active": true, "kinetic_energy": "N 71%, O 29%", "motion": "stretches N–O antisymmetrically"}, {"frequency_cm-1": 1419, "symmetry": "A″ (∥ b)", "relative_intensity": 100, "raman_active": true, "kinetic_energy": "N 71%, O 29%", "motion": "stretches N–O antisymmetrically"}]}, "ground_state": {"method": "r²SCAN", "program": "dft", "energy_above_hull_meV_per_atom": 0, "magnetic_order": "none"}, "notes_on_the_results": {"notes": ["The second strongest line, at 290 cm⁻¹, is 96% as strong as the strongest, so a small error could make them change places.", "The Born charges, as means over directions and each element's atoms, are 2.80 for Ba, 3.26 for Bi, 2.16 for N and −1.64 for O. A line's dipole needn't follow from the mean Born charges, since their principal values run from 2.13 to 4.90 for Bi, from 0.00 to 3.68 for N and from −3.19 to −0.40 for O.", "The polar mode at 15 cm⁻¹ is so soft that a small error in the forces would move it far.", "The lowest vibration at Γ, at 15 cm⁻¹, is too near zero to tell whether the crystal would distort.", "The stiffness against its softest strain is too small, or too uncertain, to tell whether the structure is mechanically stable.", "The remaining notes are on the crystal's structure and ground state.", "The crystal's relaxation moved far from the starting structure.", "Without spin–orbit coupling, a wide gap in r²SCAN of an oxide of Bi is typically within about 10% of the measured edge of absorption."]}, "run_times": {"this_property": ["r²SCAN DFPT Γ-point phonons, permittivity and Born charges with their ground state (16 atoms, 60 k-points, further k-points of its own for the field's response): 72 s on 16 vCPUs (Intel Xeon)."]}}